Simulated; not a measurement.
{"formula": "Mg8Pt4B", "space_group": "Fd-3m", "property": "Bader charges", "method": {"name": "r²SCAN, with Bader's analysis of the density", "program": "our DFT code", "known_error": "In our tests on over 100 crystals, our DFT code's and VASP's mean charges of an element differed by 0.01 e in the median, and by about 0.3 e at most, in perchlorates, where our DFT code's match a calculation with all the electrons."}, "notes": ["Sites are numbered by element in the order of the structure's list, and are given only where an element's atoms differ by 0.05 e or more.", "A Bader charge is not an oxidation state: in a salt it's usually smaller, and in an alloy it also counts how the atoms share the space.", "Our own script averages the atoms' charges, and gives any maximum of the density on a bond between two like atoms of a non-metal or metalloid to those atoms.", "Electrons between the atoms, as in an electride, count as an atom's unless the density has a maximum there.", "The values leave out spin–orbit coupling."], "values": {"mean_charges_e": {"Mg": 1.54, "Pt": -3.12, "B": 0.16}, "charges_of_unlike_sites_e": {"Mg1": 1.61, "Mg2": 1.52}, "mean_basin_volumes_Å3": {"Mg": 6.9, "Pt": 41.7, "B": 7.6}}, "structure": {"origin_choice": 2, "cell": {"a": 12.243}, "sites": [["Mg", "16c", 0, 0, 0], ["Mg", "48f", 0.4245, 0.125, 0.125], ["Pt", "32e", 0.2244, 0.2244, 0.2244], ["B", "8a", 0.125, 0.125, 0.125]], "relaxed_in": "r²SCAN", "starting_structure": "a calculated one from the Materials Project"}, "ground_state": {"method": "r²SCAN", "program": "our DFT code", "energy_above_hull_meV_per_atom": 0, "magnetic_order": "none"}, "run_times": {"this_property": ["Our DFT code, r²SCAN single point with Bader charges (26 atoms, 6×6×6 k-mesh): 21 s on 16 vCPUs (AMD EPYC)."]}}